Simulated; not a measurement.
{"formula": "Sc6CrBi2", "space_group": "P-62m", "property": "relaxed structure and formation energy", "method": {"name": "r²SCAN", "program": "our DFT code", "known_error": "On magnetic metals in our tests, it missed measured formation enthalpies by 0.08 eV per atom and volumes by 2% on average. Its competing phases and elements may have used any of our builds. Put on one zero, their energies agreed within 0.13 meV per atom in nine of ten, but about one magnetic run in fifty ended in another state."}, "notes": ["A learned potential took the relaxation's first steps, and DFT finished it. No distortion of lower symmetry was looked for, except any that an order of spins or orbitals brings, so the crystal may be unstable against one.", "The values with spin–orbit coupling rest on a further run, with no atom moved and the spins started along c. All the others leave it out. In our tests on six compounds, our DFT code and VASP differed by 0.01 eV per atom on average in the coupling's effect on the formation energy.", "The hull is built from a list of measured and predicted phases of these elements, in the same method. Most of those were relaxed by a learned potential and then loosely by DFT, which in a few left the potential's cell as it was.", "In our tests the cohesive energies of 22 transition metals missed by 0.4 eV per atom on average, and a compound carries its elements' errors in proportion.", "Without spin–orbit coupling, which lowers free atoms of Tl, Pb, Bi and Po, the cohesive energy is too high.", "The states at the Fermi level are averaged over about 0.1 eV.", "A label such as Sc1 counts that element's sites, in the structure's order.", "Our list of phases has no other structure of this formula, so none was compared.", "r²SCAN puts the magnetic metals Cr, Fe and Co too low in energy beside many of their compounds, so one that has been made can seem unstable, most of all where that element is among its competing phases. In our tests, the formation energies of CoSb, Co₂P, Zr₂Co, HfCo₂, FeGe, FeSi and Cr₃Si lay about 0.1 to 0.2 eV per atom above measured ones, but those of Pt's alloys with Cr or Fe (CrPt₃, FePt, FePt₃ and Fe₃Pt) lay about as far below.", "r²SCAN can give a metal moments that are too large, or that the real one lacks, and can choose the wrong order."], "values": {"formation_energy_eV_per_atom": -0.448, "energy_above_hull_meV_per_atom": 0, "cohesive_energy_eV_per_atom": 4.03, "band_gap_eV": 0.0, "states_at_fermi_level_per_eV_per_atom": 0.22, "unenhanced_sommerfeld_coefficient_mJ_per_K2_per_mol_of_atoms": 0.53, "density_g_per_cm3": 5.72, "volume_Å3_per_atom": 23.87, "magnetic_order": "ferrimagnetic", "kind_of_order_is_decided_in_this_method": true, "net_moment_μB_per_formula_unit": 0.91, "formation_energy_with_spin_orbit_eV_per_atom": -0.428, "band_gap_with_spin_orbit_eV": 0.0, "states_at_fermi_level_with_spin_orbit_per_eV_per_atom": 0.22, "dimensions_of_bonding": 3, "is_polar": false, "nearest_neighbours_Å": {"Sc–Cr": 2.76, "Sc–Bi": 3.03}, "neighbours": {"Sc1": "1 Cr at 3.05 Å, 4 Bi at 3.15 Å and 6 Sc (4 at 3.38 and 2 at 3.53 Å)", "Sc2": "2 Cr at 2.76 Å, 2 Bi at 3.03 Å and 8 Sc (2 at 3.14, 4 at 3.38 and 2 at 3.53 Å)", "Cr": "9 Sc (6 at 2.76 and 3 at 3.05 Å) [tricapped trigonal prism]", "Bi": "9 Sc (3 at 3.03 and 6 at 3.15 Å)"}, "lowest_mixture_of_other_formulas": [{"formula": "Sc2Bi", "space_group": "P4/nmm", "share_of_atoms": 0.667, "formation_energy_eV_per_atom": -0.66, "structure_is_by_analogy": true}, {"formula": "Sc", "share_of_atoms": 0.222}, {"formula": "Cr", "share_of_atoms": 0.111}], "energy_above_that_mixture_meV_per_atom": -8}, "structure": {"cell": {"a": 7.724, "c": 4.158}, "sites": [["Sc", "3f", 0.3955, 0, 0], ["Sc", "3g", 0.7656, 0, 0.5], ["Cr", "1a", 0, 0, 0], ["Bi", "2d", "1/3", "2/3", 0.5]], "relaxed_in": "r²SCAN", "before_relaxation": {"source": "a calculated one from the Alexandria database", "space_group": "P-62m", "cell": {"a": 7.75, "c": 4.044}, "sites": [["Sc", "3f", 0.3818, 0, 0], ["Sc", "3g", 0.7692, 0, 0.5], ["Cr", "1a", 0, 0, 0], ["Bi", "2d", "1/3", "2/3", 0.5]]}}, "notes_on_the_results": {"notes": ["The formation energy is relative to hcp Sc (ferromagnetic in r²SCAN, unlike the real metal; the moments lower that metal by about 40 meV per Sc atom), antiferromagnetic bcc Cr and rhombohedral Bi.", "Its electrons could fill whole bands, but these overlap the next by at least 0.72 eV."]}, "run_times": {"relaxation_and_ground_state": ["The learned potential PET-OMat, first guess at the structure, which DFT may not use (9 atoms): 16 s on 4 vCPUs (AMD EPYC).", "Our DFT code, r²SCAN single point, 2 runs (9 atoms, spin-polarised): 35 s (54 k-points) and 39 s (250 k-points, light settings) on 4 vCPUs (AMD EPYC).", "Our DFT code, r²SCAN relaxation, 4 runs (spin-polarised): from 27 s (9 atoms, 250 k-points, 6 steps) to 68 s (36 atoms, 48 k-points, 4 steps) on 16 vCPUs (AMD EPYC), summing to 2.8 min.", "Our DFT code, r²SCAN single point, 4 runs (9 atoms, spin-polarised): from 25 s (250 k-points, light settings) to 51 s (588 k-points) on 4 vCPUs (AMD EPYC), summing to 2.3 min.", "Our DFT code, r²SCAN single point, 7 runs (spin-polarised): from 17 s (18 atoms, 5×5×5 k-mesh, light settings) to 75 s (36 atoms, 140 k-points) on 16 vCPUs (AMD EPYC), summing to 5.0 min.", "Our DFT code, r²SCAN single point with band energies (9 atoms, 588 k-points, bands at 120 k-points, spin-polarised): 26 s on 16 vCPUs (AMD EPYC).", "Our DFT code, r²SCAN single point with density of states (9 atoms, 112 k-points, 896-point k-mesh for the density of states, spin-polarised): 14 s on 16 vCPUs (AMD EPYC).", "Our DFT code, r²SCAN+SOC single point with density of states (9 atoms, 112 k-points, 896-point k-mesh for the density of states): 40 s on 16 vCPUs (AMD EPYC).", "Together these used 2.7 vCPU-hours."]}}